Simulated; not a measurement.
{"formula": "Ba10Sn5Te14S6", "space_group": "Pm", "property": "electric field gradients and quadrupole couplings", "method": {"name": "r²SCAN+rVV10", "program": "dft", "known_error": "In our tests on 74 crystals, 83 quadrupole couplings of various elements lay typically 10% from the measured ones, and within 25% four times in five, though small ones can be far off."}, "notes": ["The gradients are for atoms at rest. Vzz is the tensor's principal value of largest size. A coupling is the size of eQVzz/h, for the isotope's tabulated quadrupole moment Q (Stone, IAEA, INDC(NDS)-0833, 2021). A site's number counts its element's sites in the structure's order.", "Spin–orbit coupling is left out, which can move the gradients at and beside Sn and Te. In our tests it moved some heavy elements' by next to nothing, and Bi's in Bi₂Se₃ by over half.", "The remaining notes are on the crystal's structure and ground state.", "The gap in r²SCAN+rVV10 is typically 20 to 30% too narrow, by our tests.", "With spin–orbit coupling a gap in r²SCAN+rVV10 is usually too narrow, so it needn't be nearer the real one than the gap without."], "caution": "Some of these results are doubtful; see the notes after them.", "values": {"sites": {"Ba1": {"Vzz_1e21_V_per_m2": -11.3, "asymmetry": 0.41, "isotope": "137Ba", "quadrupole_coupling_size_MHz": 64.4, "highest_NQR_line_MHz": 33.1}, "Ba2": {"Vzz_1e21_V_per_m2": -8.78, "asymmetry": 0.15, "isotope": "137Ba", "quadrupole_coupling_size_MHz": 50.1, "highest_NQR_line_MHz": 25.1}, "Ba3": {"Vzz_1e21_V_per_m2": -8.13, "asymmetry": 0.08, "isotope": "137Ba", "quadrupole_coupling_size_MHz": 46.4, "highest_NQR_line_MHz": 23.2}, "Ba4": {"Vzz_1e21_V_per_m2": -8.68, "asymmetry": 0.23, "isotope": "137Ba", "quadrupole_coupling_size_MHz": 49.5, "highest_NQR_line_MHz": 25.0}, "Ba5": {"Vzz_1e21_V_per_m2": -8.7, "asymmetry": 0.15, "isotope": "137Ba", "quadrupole_coupling_size_MHz": 49.6, "highest_NQR_line_MHz": 24.9}, "Ba6": {"Vzz_1e21_V_per_m2": -8.91, "asymmetry": 0.07, "isotope": "137Ba", "quadrupole_coupling_size_MHz": 50.9, "highest_NQR_line_MHz": 25.4}, "Ba7": {"Vzz_1e21_V_per_m2": -9.27, "asymmetry": 0.27, "isotope": "137Ba", "quadrupole_coupling_size_MHz": 52.9, "highest_NQR_line_MHz": 26.8}, "Ba8": {"Vzz_1e21_V_per_m2": -8.3, "asymmetry": 0.27, "isotope": "137Ba", "quadrupole_coupling_size_MHz": 47.4, "highest_NQR_line_MHz": 24.0}, "Ba9": {"Vzz_1e21_V_per_m2": -9.66, "asymmetry": 0.44, "isotope": "137Ba", "quadrupole_coupling_size_MHz": 55.1, "highest_NQR_line_MHz": 28.4}, "Ba10": {"Vzz_1e21_V_per_m2": -8.93, "asymmetry": 0.23, "isotope": "137Ba", "quadrupole_coupling_size_MHz": 50.9, "highest_NQR_line_MHz": 25.7}, "Ba11": {"Vzz_1e21_V_per_m2": -8.04, "asymmetry": 0.1, "isotope": "137Ba", "quadrupole_coupling_size_MHz": 45.9, "highest_NQR_line_MHz": 23.0}, "Ba12": {"Vzz_1e21_V_per_m2": -8.39, "asymmetry": 0.22, "isotope": "137Ba", "quadrupole_coupling_size_MHz": 47.9, "highest_NQR_line_MHz": 24.1}, "Ba13": {"Vzz_1e21_V_per_m2": -8.25, "asymmetry": 0.08, "isotope": "137Ba", "quadrupole_coupling_size_MHz": 47.1, "highest_NQR_line_MHz": 23.6}, "Ba14": {"Vzz_1e21_V_per_m2": -8.66, "asymmetry": 0.2, "isotope": "137Ba", "quadrupole_coupling_size_MHz": 49.4, "highest_NQR_line_MHz": 24.9}, "Ba15": {"Vzz_1e21_V_per_m2": -7.99, "asymmetry": 0.35, "isotope": "137Ba", "quadrupole_coupling_size_MHz": 45.6, "highest_NQR_line_MHz": 23.3}, "Sn1": {"Vzz_1e21_V_per_m2": 1.96, "asymmetry": 0.58}, "Sn2": {"Vzz_1e21_V_per_m2": 1.42, "asymmetry": 0.27}, "Sn3": {"Vzz_1e21_V_per_m2": -2.13, "asymmetry": 0.54}, "Sn4": {"Vzz_1e21_V_per_m2": -0.41, "asymmetry": 0.91}, "Sn5": {"Vzz_1e21_V_per_m2": 1.27, "asymmetry": 0.3}, "Sn6": {"Vzz_1e21_V_per_m2": 1.72, "asymmetry": 0.61}, "Sn7": {"Vzz_1e21_V_per_m2": 0.74, "asymmetry": 0.43}, "Sn8": {"Vzz_1e21_V_per_m2": 1.4, "asymmetry": 0.32}, "Sn9": {"Vzz_1e21_V_per_m2": 1.77, "asymmetry": 0.33}, "Sn10": {"Vzz_1e21_V_per_m2": 1.33, "asymmetry": 0.65}, "Te1": {"Vzz_1e21_V_per_m2": 50.0, "asymmetry": 0.11}, "Te2": {"Vzz_1e21_V_per_m2": 50.0, "asymmetry": 0.17}, "Te3": {"Vzz_1e21_V_per_m2": 50.2, "asymmetry": 0.19}, "Te4": {"Vzz_1e21_V_per_m2": 49.5, "asymmetry": 0.18}, "Te5": {"Vzz_1e21_V_per_m2": 50.3, "asymmetry": 0.19}, "Te6": {"Vzz_1e21_V_per_m2": 51.5, "asymmetry": 0.15}, "Te7": {"Vzz_1e21_V_per_m2": 50.6, "asymmetry": 0.19}, "Te8": {"Vzz_1e21_V_per_m2": 49.1, "asymmetry": 0.18}, "Te9": {"Vzz_1e21_V_per_m2": 49.1, "asymmetry": 0.08}, "Te10": {"Vzz_1e21_V_per_m2": 49.5, "asymmetry": 0.11}, "Te11": {"Vzz_1e21_V_per_m2": 50.5, "asymmetry": 0.08}, "Te12": {"Vzz_1e21_V_per_m2": 51.0, "asymmetry": 0.03}, "Te13": {"Vzz_1e21_V_per_m2": 49.0, "asymmetry": 0.05}, "Te14": {"Vzz_1e21_V_per_m2": 50.0, "asymmetry": 0.09}, "Te15": {"Vzz_1e21_V_per_m2": 50.2, "asymmetry": 0.1}, "Te16": {"Vzz_1e21_V_per_m2": 49.1, "asymmetry": 0.09}, "Te17": {"Vzz_1e21_V_per_m2": 50.4, "asymmetry": 0.09}, "Te18": {"Vzz_1e21_V_per_m2": 50.0, "asymmetry": 0.12}, "S1": {"Vzz_1e21_V_per_m2": 13.1, "asymmetry": 0.02, "Vzz_axis": "towards a neighbouring Sn", "isotope": "33S", "quadrupole_coupling_size_MHz": 22.0, "highest_NQR_line_MHz": 11.0}, "S2": {"Vzz_1e21_V_per_m2": 13.2, "asymmetry": 0.03, "Vzz_axis": "towards a neighbouring Sn", "isotope": "33S", "quadrupole_coupling_size_MHz": 22.2, "highest_NQR_line_MHz": 11.1}, "S3": {"Vzz_1e21_V_per_m2": 13.4, "asymmetry": 0.22, "Vzz_axis": "towards a neighbouring Sn", "isotope": "33S", "quadrupole_coupling_size_MHz": 22.5, "highest_NQR_line_MHz": 11.3}, "S4": {"Vzz_1e21_V_per_m2": 13.3, "asymmetry": 0.01, "Vzz_axis": "towards a neighbouring Sn", "isotope": "33S", "quadrupole_coupling_size_MHz": 22.4, "highest_NQR_line_MHz": 11.2}, "S5": {"Vzz_1e21_V_per_m2": 13.1, "asymmetry": 0.02, "Vzz_axis": "towards a neighbouring Sn", "isotope": "33S", "quadrupole_coupling_size_MHz": 22.1, "highest_NQR_line_MHz": 11.0}, "S6": {"Vzz_1e21_V_per_m2": 13.2, "asymmetry": 0.01, "Vzz_axis": "towards a neighbouring Sn", "isotope": "33S", "quadrupole_coupling_size_MHz": 22.1, "highest_NQR_line_MHz": 11.1}, "S7": {"Vzz_1e21_V_per_m2": 13.1, "asymmetry": 0.01, "Vzz_axis": "towards a neighbouring Sn", "isotope": "33S", "quadrupole_coupling_size_MHz": 22.0, "highest_NQR_line_MHz": 11.0}, "S8": {"Vzz_1e21_V_per_m2": 13.5, "asymmetry": 0.0, "Vzz_axis": "towards a neighbouring Sn", "isotope": "33S", "quadrupole_coupling_size_MHz": 22.6, "highest_NQR_line_MHz": 11.3}, "S9": {"Vzz_1e21_V_per_m2": 13.1, "asymmetry": 0.01, "Vzz_axis": "towards a neighbouring Sn", "isotope": "33S", "quadrupole_coupling_size_MHz": 21.9, "highest_NQR_line_MHz": 11.0}, "S10": {"Vzz_1e21_V_per_m2": 13.0, "asymmetry": 0.01, "Vzz_axis": "towards a neighbouring Sn", "isotope": "33S", "quadrupole_coupling_size_MHz": 21.8, "highest_NQR_line_MHz": 10.9}, "S11": {"Vzz_1e21_V_per_m2": 13.3, "asymmetry": 0.21, "Vzz_axis": "towards a neighbouring Sn", "isotope": "33S", "quadrupole_coupling_size_MHz": 22.2, "highest_NQR_line_MHz": 11.2}, "S12": {"Vzz_1e21_V_per_m2": 13.1, "asymmetry": 0.01, "Vzz_axis": "towards a neighbouring Sn", "isotope": "33S", "quadrupole_coupling_size_MHz": 21.9, "highest_NQR_line_MHz": 11.0}}}, "structure": {"cell": {"a": 7.059, "b": 11.123, "c": 33.194, "beta": 93.69}, "sites": [["Ba", "1a", 0, 0, 0], ["Ba", "1a", 0.1697, 0, 0.603], ["Ba", "1a", 0.3491, 0, 0.195], ["Ba", "1a", 0.5535, 0, 0.7988], ["Ba", "1a", 0.7605, 0, 0.3992], ["Ba", "1b", 0.0373, 0.5, 0.8645], ["Ba", "1b", 0.2544, 0.5, 0.4703], ["Ba", "1b", 0.4471, 0.5, 0.0666], ["Ba", "1b", 0.661, 0.5, 0.6724], ["Ba", "1b", 0.8505, 0.5, 0.2683], ["Ba", "2c", 0.0941, 0.2603, 0.7372], ["Ba", "2c", 0.31, 0.2489, 0.3322], ["Ba", "2c", 0.5109, 0.2403, 0.9367], ["Ba", "2c", 0.7147, 0.2499, 0.5342], ["Ba", "2c", 0.9006, 0.2497, 0.1313], ["Sn", "1a", 0.1278, 0, 0.8779], ["Sn", "1a", 0.3305, 0, 0.4783], ["Sn", "1a", 0.5215, 0, 0.0692], ["Sn", "1a", 0.7291, 0, 0.6791], ["Sn", "1a", 0.925, 0, 0.2761], ["Sn", "1b", 0.1027, 0.5, 0.5895], ["Sn", "1b", 0.2901, 0.5, 0.185], ["Sn", "1b", 0.5193, 0.5, 0.7874], ["Sn", "1b", 0.6975, 0.5, 0.387], ["Sn", "1b", 0.8986, 0.5, 0.9853], ["Te", "1a", 0.0468, 0, 0.7961], ["Te", "1a", 0.25, 0, 0.396], ["Te", "1a", 0.6586, 0, 0.5967], ["Te", "1a", 0.8389, 0, 0.194], ["Te", "1b", 0.0727, 0.5, 0.3698], ["Te", "1b", 0.2715, 0.5, 0.9664], ["Te", "1b", 0.4773, 0.5, 0.5722], ["Te", "1b", 0.6651, 0.5, 0.1682], ["Te", "2c", 0.0049, 0.2008, 0.916], ["Te", "2c", 0.1848, 0.2994, 0.2257], ["Te", "2c", 0.2065, 0.1993, 0.5171], ["Te", "2c", 0.4024, 0.3031, 0.8289], ["Te", "2c", 0.3869, 0.197, 0.1083], ["Te", "2c", 0.5887, 0.3003, 0.4278], ["Te", "2c", 0.5906, 0.2002, 0.7155], ["Te", "2c", 0.7944, 0.3001, 0.027], ["Te", "2c", 0.8021, 0.1998, 0.3148], ["Te", "2c", 0.9922, 0.3, 0.63], ["S", "1a", 0.0704, 0, 0.6923], ["S", "1a", 0.2693, 0, 0.2856], ["S", "1a", 0.4612, 0, 0.9966], ["S", "1a", 0.472, 0, 0.8882], ["S", "1a", 0.6745, 0, 0.4887], ["S", "1a", 0.8609, 0, 0.0852], ["S", "1b", 0.1076, 0.5, 0.1206], ["S", "1b", 0.321, 0.5, 0.7247], ["S", "1b", 0.5136, 0.5, 0.3224], ["S", "1b", 0.7079, 0.5, 0.9221], ["S", "1b", 0.8516, 0.5, 0.7705], ["S", "1b", 0.9193, 0.5, 0.5249]], "relaxed_in": "r²SCAN+rVV10", "starting_structure": "a calculated one from the Open Quantum Materials Database"}, "ground_state": {"method": "r²SCAN+rVV10", "program": "dft", "energy_above_hull_meV_per_atom": 2, "magnetic_order": "none"}, "notes_on_the_results": {"notes": ["By Löwdin's projections, S3's p orbital along the axis of Vzz holds 1.33 electrons, and the two across it 1.71 each on average; S4's p orbital along the axis of Vzz holds 1.36 electrons, and the two across it 1.69 each on average; S8's p orbital along the axis of Vzz holds 1.36 electrons, and the two across it 1.69 each on average. These counts move charge from anions to cations, so they compare only between sites with like neighbours, and to about 0.03 electron. In our tests such counts followed large changes of a gradient, but not always those of about 10%.", "Where the asymmetry is near 1, Vzz's sign and axis say little.", "The remaining notes are on the crystal's structure and ground state.", "The ground state's band edges weren't searched for again with spin–orbit coupling, so its gap with that may be too wide."]}, "run_times": {"this_property": ["r²SCAN+rVV10 single point with electric field gradients (70 atoms, 18 k-points): 4.9 min on 16 vCPUs (Intel Xeon).", "r²SCAN+rVV10 single point (70 atoms, 18 k-points): 6.6 min on 16 vCPUs (Intel Xeon).", "Together these used 3.1 vCPU-hours."]}}